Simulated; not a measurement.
{"formula": "ScCo", "space_group": "Pm-3m", "property": "pair of antisites", "of": {"defect": "Co and Sc on each other's sites", "charge": 0}, "method": {"name": "r²SCAN supercell, relaxed in a fixed cell", "program": "dft", "known_error": "It wasn't checked against measurement; in our tests larger cells changed it by up to 0.52 eV, and may change it by more where the two atoms aren't neighbours or leave their sites."}, "notes": ["Two nearby atoms of unlike elements, from among Co and Sc, were exchanged in an antiferromagnetic supercell of 48 atoms that repeats every 9.4 Å, and all atoms were relaxed in the fixed cell.", "The remaining notes are on the crystal's structure and ground state.", "r²SCAN can give a metal moments that are too large, or that the real one lacks, and can choose the wrong order."], "caution": "The crystal's structure or ground state is in some doubt; see the notes after the results.", "structure": {"cell": {"a": 3.138}, "sites": [["Sc", "1a", 0, 0, 0], ["Co", "1b", 0.5, 0.5, 0.5]], "relaxed_in": "r²SCAN", "starting_structure": "a measured one from the Crystallography Open Database"}, "values": {"energy_to_exchange_two_nearby_atoms_eV": 3.01}, "ground_state": {"method": "r²SCAN", "program": "dft", "energy_above_hull_meV_per_atom": 0, "magnetic_order": "antiferromagnetic"}, "notes_on_the_results": {"notes": ["The pair is Co–Sc (2.72 Å), whose exchange takes 3.01 eV.", "The mean distance to the atoms that were nearest to each site goes from 2.72 to 2.90 Å with Sc on Co's site (1 Co and 7 Sc, which end at 2.51 to 3.27 Å) and from 2.72 to 2.61 Å with Co on Sc's site (1 Sc and 7 Co, which end at 2.38 to 2.88 Å). Those atoms are each site's nearest before the swap, and needn't be so afterwards.", "The exchanged atoms' moments: Co +1.9 μB, against −1.2 on its own site. Each is counted in a sphere whose size follows the atom's shortest bond, so part of a change can come from that. It has a net moment of 4.15 μB.", "A learned potential (PET-OMat) gave DFT its first guess, and found no other low minimum by pushing the atoms around this pair, leaving aside any in which it goes back.", "The remaining notes are on the crystal's structure and ground state.", "In its magnetic order, a distortion strains the crystal by up to 1.5%, which is averaged out in the structure that is given."]}, "run_times": {"this_property": ["The learned potential PET-OMat, relaxations of a supercell with an antisite pair (48 atoms, 1 defect position): 29 s on 16 vCPUs (AMD EPYC).", "r²SCAN relaxation in a fixed cell, 3 runs (48 atoms, 24 k-points, spin-polarised): from 1.9 min (4 steps) to 3.5 min (7 steps) on 16 vCPUs (AMD EPYC), summing to 8.3 min.", "r²SCAN single point, 4 runs (48 atoms, spin-polarised): from 1.8 min (24 k-points) to 8.8 min (6×6×6 k-mesh) on 16 vCPUs (AMD EPYC), summing to 14 min.", "r²SCAN single point, 2 runs (4 atoms, spin-polarised): 7 s (288 k-points) and 42 s (2,592 k-points) on 4 vCPUs (Intel Xeon 6975P-C).", "Together these used 6.3 vCPU-hours.", "Its runs, timed or not, include those on the perfect crystal."]}}